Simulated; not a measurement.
{"formula": "CdSiN2", "space_group": "Pna2_1", "property": "piezoelectric response", "method": {"name": "r²SCAN, from the Berry phases and stresses of strained cells, the Born charges and the vibrations at Γ, at 0 K", "program": "dft", "known_error": "In our tests of r²SCAN on three crystals like wurtzite, d₃₃ was 2 to 20% from the measured one, and a soft crystal's coefficients, or those whose electrons' and atoms' parts largely cancel, can be much further off."}, "notes": ["The coefficients are the independent ones of one domain, in Voigt's notation, with x along a and y in the plane of a and b. e is for a held strain, and d for a free crystal.", "The remaining notes are on the crystal's structure and ground state.", "The gap in r²SCAN is typically 20 to 30% too narrow, by our tests."], "caution": "The crystal's structure or ground state is in some doubt; see the notes after the results.", "values": {"largest_longitudinal_e_C_per_m2": 0.86, "largest_longitudinal_d_pC_per_N": 3.6, "largest_shear_d_pC_per_N": 5.6, "size_of_hydrostatic_d_pC_per_N": 0.4, "largest_longitudinal_g_mV_m_per_N": 34.1, "largest_thickness_coupling_k2_percent": 1.9, "largest_shear_thickness_coupling_k2_percent": 3.6, "largest_clamped_film_e31f_C_per_m2": 0.85, "largest_harvesting_figure_GPa": 7.1, "e_C_per_m2": {"e15": -0.39, "e24": -0.4, "e31": -0.47, "e32": -0.54, "e33": 0.86}, "d_pC_per_N": {"d15": -5.5, "d24": -3.9, "d31": -1.3, "d32": -2.6, "d33": 3.6}, "elastic_constants_GPa": {"C11": 307, "C12": 145, "C13": 88.3, "C22": 311, "C23": 133, "C33": 372, "C44": 104, "C55": 71.5, "C66": 112}}, "structure": {"cell": {"a": 5.379, "b": 6.714, "c": 5.25}, "sites": [["Cd", "4a", 0.0756, 0.1241, 0], ["Si", "4a", 0.0628, 0.6248, 0.0036], ["N", "4a", 0.0375, 0.5801, 0.3303], ["N", "4a", 0.1244, 0.1696, 0.4274]], "relaxed_in": "r²SCAN", "starting_structure": "a calculated one from the Alexandria database"}, "ground_state": {"method": "r²SCAN", "program": "dft", "energy_above_hull_meV_per_atom": 17, "magnetic_order": "none"}, "notes_on_the_results": {"notes": ["The longitudinal e is largest in size along c, at +0.86 C/m². Of that, −0.74 comes from the electrons with the atoms held, and +1.60 from the atoms' shifts.", "A plate's most nearly longitudinal thickness vibration has a coupling k² of up to 1.9%, with the plate's normal along c. Along it, the static permittivity with the cell held is 11.2, and the stiffness against stretching is 372 GPa. A shear thickness vibration's k² is up to 3.6%, with the normal along (x, y, z) = (0.00, 0.54, 0.84). Its motion is along (x, y, z) = (0.00, 0.87, −0.49), with an e of 0.61 C/m² in size and a stiffness at zero field of 104 GPa. The static permittivity along that normal is 10.9.", "In a film that its substrate holds in the plane, the transverse coefficient e₃₁,f, which is the charge on its faces for a stretch in the plane, is up to 0.85 C/m² in size, with the film's normal along c. With that normal, e₃₁,f is −0.85 C/m² for a stretch along (x, y, z) = (0.00, 1.00, 0.00), against −0.68 for one across that. Of the −0.85, +0.69 comes from the electrons with the atoms held, and −1.54 from the atoms' shifts. The harvesting figure e₃₁,f²/ε is up to 7.1 GPa, with the normal along c, where the film's relative permittivity is 11.4.", "In size, the largest longitudinal d is 3.6 pC/N, along c. The largest voltage coefficient g of a plate with electrodes on its faces, which is d over the free crystal's permittivity, both along its normal, is 34.1 mV m/N, along c. The largest shear coefficient of any cut is 5.6 pC/N in size, with the field along (x, y, z) = (0.00, 0.52, 0.85), and the shear in a plane that contains the field. The hydrostatic coefficient, which is the polarisation that an equal pressure on all sides gives, is 0.4 pC/N in size. For a field along the polar axis, in whichever sense gives the larger result, the least of the three principal strain coefficients is −2.6 pC/N.", "The remaining notes are on the crystal's structure and ground state.", "Learned potentials relaxed some other structures of this formula and put them higher, and DFT didn't calculate them, so one may still be lower."]}, "run_times": {"this_property": ["r²SCAN DFPT Γ-point phonons, permittivity and Born charges with their ground state (16 atoms, 72 k-points, further k-points of its own for the field's response): 54 s on 16 vCPUs (Intel Xeon).", "r²SCAN single point with Berry-phase polarisation, 7 runs (16 atoms, 100 k-points): 36 to 50 s each on 4 vCPUs (AMD EPYC), summing to 5.1 min.", "Together these used 35 vCPU-minutes."]}}